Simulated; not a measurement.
{"formula": "Sc4SiSe2", "space_group": "Cmcm", "property": "orbital make-up of the electronic states", "method": {"name": "r²SCAN, with Löwdin's projections of the states", "program": "our DFT code", "known_error": "In our tests on 61 crystals, our DFT code and VASP agreed within 0.05 eV on a centre and 1 point on a share nine times in ten, but another choice of orbitals often changes a share by 10 to 60% of itself, and typically moves a centre by 0.1 eV, or by 0.3 for an early metal's d and 0.7 for a metal's p."}, "notes": ["Our DFT code projects the states on free atoms' orbitals, made orthogonal by Löwdin's method, and our own script averages over energy, so counts and shares are approximate.", "A shell's centre is the mean energy of the middle 80% of its filled states, over all its element's atoms, and its marks are the means around their 10% and 90% points. Its count includes its share of the bonds, so a formally empty shell has one too.", "Energies are from the Fermi level, and states are counted down to −17 eV. A shell may have gaps between its marks, so its centre is a mean and needn't be a level. Weight in a distant band can pull a mark far out, and the centre too.", "Densities of states are of both spins, and are converged to about 5%, except beside narrow peaks and in dips. Those at the Fermi level are averaged over about 0.1 eV, so beside a steep edge they take in its tail.", "The rest of the states lies in shells that aren't named, such as most elements' outer s, or in no orbital, as between the atoms. Most metals' empty p shells aren't projected on, so their neighbours' counts and shares take in part of that weight.", "The d shell of Sc is wide enough to take in part of the neighbours' states, so its weight in the filled states and at the Fermi level can be too high.", "These states are calculated without spin–orbit coupling, which would split Se 4p."], "caution": "The crystal's structure or ground state is in some doubt; see the notes after the results.", "structure": {"cell": {"a": 3.803, "b": 12.415, "c": 12.505}, "sites": [["Sc", "4a", 0, 0, 0], ["Sc", "4c", 0, 0.454, 0.25], ["Sc", "8f", 0, 0.2793, 0.6292], ["Si", "4c", 0, 0.1058, 0.25], ["Se", "8f", 0, 0.362, 0.0631]], "relaxed_in": "r²SCAN", "starting_structure": "a calculated one from the Alexandria database"}, "values": {"filled_shells": {"Sc 3d": {"electrons_per_atom": 1.9, "centre_eV": -2.24, "lower_mark_eV": -6.9, "upper_mark_eV": -0.2}, "Si 3p": {"electrons_per_atom": 3.5, "centre_eV": -2.3, "lower_mark_eV": -3.7, "upper_mark_eV": -1.4}, "Se 4p": {"electrons_per_atom": 4.7, "centre_eV": -5.11, "lower_mark_eV": -6.2, "upper_mark_eV": -4.0}}, "states_at_the_fermi_level_per_eV_per_atom": 0.63, "mean_states_per_eV_per_atom_in_ranges_from_the_fermi_level": {"−1.5 to 0 eV": 0.43, "−0.3 to 0 eV": 0.63, "0 to 0.3 eV": 0.65, "0 to 1.5 eV": 0.79}, "shares_at_the_fermi_level_percent": {"Sc 3d": 86, "Se 4p": 2, "Si 3p": 2, "the rest": 10}, "states_at_the_fermi_level_per_eV_per_atom_of_its_element": {"Sc 3d": 0.95, "Si 3p": 0.078, "Se 4p": 0.054}}, "ground_state": {"method": "r²SCAN", "program": "our DFT code", "energy_above_hull_meV_per_atom": 89, "magnetic_order": "ferromagnetic", "kind_of_order_is_decided_in_this_method": false}, "notes_on_the_results": {"notes": ["Within 1.5 eV of the Fermi level the density of states, per eV and atom and averaged over about 0.1 eV, is highest (1.08) at +1.20 eV. Within 1.5 eV of the Fermi level it is lowest (0.088) at the lower end of that range.", "The remaining notes are on the crystal's structure and ground state.", "The magnetic order is undecided, since the lowest states are too close to rank with confidence. DFT often gives a metal weak moments that the real one lacks, so this one's may not be real."]}, "run_times": {"this_property": ["Our DFT code, r²SCAN single point with density of states, 2 runs (14 atoms, 1,944-point k-mesh for the density of states, spin-polarised): 2.7 min (300 k-points) and 4.3 min (1,125 k-points) on 16 vCPUs (AMD EPYC)."]}}